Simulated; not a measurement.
{"formula": "Ti2Co3Ge", "space_group": "P6_3/mmc", "property": "Bader charges", "method": {"name": "r²SCAN, with Bader's analysis of the density", "program": "our DFT code", "known_error": "In our tests on over 100 crystals, our DFT code's and VASP's mean charges of an element differed by 0.01 e in the median, and by about 0.3 e at most, in perchlorates, where our DFT code's match a calculation with all the electrons."}, "notes": ["A Bader charge is not an oxidation state: in a salt it's usually smaller, and in an alloy it also counts how the atoms share the space.", "Our own script averages the atoms' charges, and gives any maximum of the density on a bond between two like atoms of a non-metal or metalloid to those atoms.", "Electrons between the atoms, as in an electride, count as an atom's unless the density has a maximum there.", "The remaining notes are on the crystal's structure and ground state.", "r²SCAN puts the magnetic metals Cr, Fe and Co too low in energy beside many of their compounds, so one that has been made can seem unstable, most of all where that element is among its competing phases."], "caution": "The crystal's structure or ground state is in some doubt; see the notes after the results.", "values": {"mean_charges_e": {"Ti": 1.38, "Co": -0.74, "Ge": -0.54}, "mean_basin_volumes_Å3": {"Ti": 10.1, "Co": 13.4, "Ge": 14.8}}, "structure": {"cell": {"a": 4.819, "c": 7.459}, "sites": [["Ti", "4f", "1/3", "2/3", 0.062], ["Co", "6h", 0.827, 0.654, 0.25], ["Ge", "2a", 0, 0, 0]], "relaxed_in": "r²SCAN", "starting_structure": "a calculated one from the Alexandria database"}, "ground_state": {"method": "r²SCAN", "program": "our DFT code", "energy_above_hull_meV_per_atom": 123, "magnetic_order": "ferrimagnetic", "kind_of_order_is_decided_in_this_method": false}, "notes_on_the_results": {"notes": ["The remaining notes are on the crystal's structure and ground state.", "The magnetic order is undecided, since the lowest states are too close to rank with confidence. DFT often gives a metal weak moments that the real one lacks, so this one's may not be real."]}, "run_times": {"this_property": ["Our DFT code, r²SCAN single point with Bader charges (12 atoms, 700 k-points, spin-polarised): 37 s on 16 vCPUs (AMD EPYC)."]}}